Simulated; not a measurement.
{"formula": "CuGaSeS", "space_group": "Cc", "property": "large polarons", "method": {"name": "r²SCAN, by Fröhlich's model and Feynman's solution of it, from the band masses, the Born charges and the vibrations at Γ", "program": "dft", "known_error": "In our tests on six simple semiconductors and halides, the electrons' coupling lay within 20% of the value that follows from measurements in five (listed by Devreese, arXiv:cond-mat/0004497) and was half of it in CuCl (whose measured phonon we took from memory), and holes, edges of d or f bands and compounds of Pb, Bi or Po weren't tested."}, "notes": ["Spin–orbit coupling is left out. Where an edge is made of the levels of Se, other than s levels, it can change that carrier's mass severalfold, and the other values change with the mass.", "Masses are in electron masses, at the polar phonons' energy from each band edge, and α is the Fröhlich coupling. The model leaves out short-range forces, which can trap a carrier whatever its α.", "The remaining notes are on the crystal's structure and ground state.", "r²SCAN puts Cu's and Ag's filled d levels too high, so such a compound's gap is typically 0.6 to 1.1 eV too narrow, and can close."], "caution": "Some of these results are doubtful; see the notes after them.", "values": {"electron_frohlich_coupling": 0.193, "electron_polaron_binding_meV": 6.8, "electron_polaron_mass_m_e": 0.14, "hole_frohlich_coupling": 0.399, "hole_polaron_binding_meV": 14, "hole_polaron_mass_m_e": 0.56, "mean_longitudinal_polar_phonon_meV": 35}, "structure": {"cell": {"a": 7.725, "b": 7.727, "c": 6.614, "beta": 125.33}, "sites": [["Cu", "4a", 0, 0.1403, 0], ["Ga", "4a", 0.0201, 0.3806, 0.5007], ["Se", "4a", 0.1366, 0.1216, 0.7502], ["S", "4a", 0.139, 0.3764, 0.2509]], "relaxed_in": "r²SCAN", "starting_structure": "a calculated one from the Open Quantum Materials Database"}, "ground_state": {"method": "r²SCAN", "program": "dft", "energy_above_hull_meV_per_atom": 5, "magnetic_order": "none"}, "notes_on_the_results": {"notes": ["ε∞ is 8.35 and ε₀ is 10.8, and 1/ε∞ − 1/ε₀, as a mean over directions, is 0.0269. The longitudinal polar modes that screen most lie between 23 and 45 meV.", "Electrons, at Γ: the conductivity mass is 0.13, and α uses ⟨√m⟩² = 0.13. Summed over the polar modes, α is 0.19, and with a mean phonon of 35 meV the length √(ħ/2mω) is 28.8 Å. The polaron is bound by 6.8 meV, and its mass is 0.14.", "Holes, at Γ: the conductivity mass is 0.51, and α uses ⟨√m⟩² = 0.57. Summed over the polar modes, α is 0.40, and with a mean phonon of 36 meV the length √(ħ/2mω) is 13.7 Å. The polaron is bound by 14.3 meV, and its mass is 0.56. With the band's anisotropy, the coupling adds to the polaron's mass, to first order, as α = 0.54 would in a round band. By direction and band, the masses run from about 0.15 to 1.5 or more, so one mass stands for them only roughly.", "Each band within 0.12 eV of an edge is calculated out to 0.4 Å⁻¹ from it, and interpolated smoothly between the calculated directions. The conductivity mass is from the carriers' mean squared speed in those bands, by Boltzmann's weights. Their kT is set to two fifths of the phonons' energy, so that a parabolic band's current would be carried at that energy.", "For the coupling and the range of masses, a band is taken as a parabola in each direction, which understates α and the polaron's mass where it flattens further out. Where it doesn't reach the phonons' energy, the parabola is fitted where it comes nearest to that, and is rough. In the coupling, a split-off band counts by its Boltzmann factor at 300 K, or is left out if it's over 0.04 eV away and flat in some direction. A polaron's mass is the conductivity mass times the factor that Feynman's whole solution gives for the ellipsoid that best fits its band.", "With so narrow a calculated gap, ε∞ and a light band's mass can be far off, and the polarons' values with them."]}, "run_times": {"this_property": ["r²SCAN DFPT Γ-point phonons, permittivity and Born charges with their ground state (8 atoms, 128 k-points, further k-points of its own for the field's response): 87 s on 16 vCPUs (AMD EPYC).", "r²SCAN single point with band energies (8 atoms, 128 k-points, bands at 105 k-points): 29 s on 4 vCPUs (AMD EPYC).", "Together these used 25 vCPU-minutes."]}}